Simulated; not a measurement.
{"formula": "FeSn4", "space_group": "P4/mmm", "property": "Mössbauer parameters", "of": {"nucleus": "119Sn"}, "method": {"name": "r²SCAN", "program": "dft", "known_error": "In our tests its isomer shifts missed 27 measured ones by 0.12 mm/s on average, and its splittings were typically a quarter off, and too large for tin(II)."}, "notes": ["The parameters are for atoms at rest. Velocities are for the γ ray of 23.87 keV. The splitting has the sign of eQVzz, for the excited level's tabulated quadrupole moment Q of −132 mb (Stone, IAEA, INDC(NDS)-0833, 2021).", "The hyperfine field rests on the calculated magnetic order, leaves out its orbital and dipolar parts, and isn't given as a value. At Sb in Pd₂MnSb it was 15% too large (Phys. Rev. C 13, OSTI 7362589).", "The isomer shift is against CaSnO₃ or SnO₂, from the density at the nucleus by a straight line that is fitted to the measured shifts of 27 sites. How well it ranks similar crystals hasn't been tested.", "Spin–orbit coupling is left out, which can move the gradients at and beside Sn. In our tests it moved some heavy elements' by next to nothing, and Bi's in Bi₂Se₃ by over half.", "The gradients are those of the magnetic state, whose order, uneven filling of the orbitals or slight distortion can give a site a gradient or an asymmetry that the structure's symmetry forbids.", "The remaining notes are on the crystal's structure and ground state.", "r²SCAN puts the magnetic metals Cr, Fe and Co too low in energy beside many of their compounds, so one that has been made can seem unstable, most of all where that element is among its competing phases. r²SCAN puts grey tin, the reference for Sn, about 0.1 eV per atom too far below white tin, the metal (against the real difference in Mehl et al., arXiv:2010.07168). So a metal's formation energy can be about 0.1 eV too high for each Sn atom, as our fit to measured intermetallics also finds, with a wide scatter. That changes its energy above the hull only where elemental Sn is a competing phase.", "r²SCAN can give a metal moments that are too large, or that the real one lacks, and can choose the wrong order."], "caution": "The crystal's structure or ground state is in some doubt; see the notes after the results.", "values": {"sites": {"Sn": {"isomer_shift_mm_per_s": 2.21, "quadrupole_splitting_mm_per_s": 0.55, "Vzz_1e21_V_per_m2": -6.42, "asymmetry": 0.45, "Vzz_axis": "at right angles to c", "contact_hyperfine_field_T": null}}}, "structure": {"cell": {"a": 6.23, "c": 3.113}, "sites": [["Fe", "1a", 0, 0, 0], ["Sn", "4k", 0.261, 0.261, 0.5]], "relaxed_in": "r²SCAN", "starting_structure": "a calculated one from the Alexandria database"}, "ground_state": {"method": "r²SCAN", "program": "dft", "energy_above_hull_meV_per_atom": 136, "magnetic_order": "antiferromagnetic"}, "notes_on_the_results": {"notes": ["At Sn the calculation gives a contact hyperfine field of zero.", "By Löwdin's projections, Sn's valence shell holds 1.49 s and 2.63 p electrons, of which the p orbital along the axis of Vzz holds 0.93 electrons, and the two across it 0.85 each on average. These counts move charge from anions to cations, so they compare only between sites with like neighbours, and to about 0.03 electron. In our tests an imbalance of under 0.2 electron followed the gradient poorly. In a few test crystals an s electron was worth about +3.6 mm/s of shift, and a p electron −0.4.", "The remaining notes are on the crystal's structure and ground state.", "The crystal's relaxation moved far from the starting structure.", "The crystal's relaxation began in space group P4/mcc with 10 atoms in the primitive cell, and ended within 0.03 Å of the higher symmetry of space group P4/mmm."]}, "run_times": {"this_property": ["r²SCAN single point with electric field gradients, 2 runs (10 atoms, spin-polarised): 67 s (768 k-points) and 1.9 min (1,694 k-points) on 16 vCPUs (AMD EPYC).", "r²SCAN single point (10 atoms, 360 k-points, spin-polarised): 36 s on 16 vCPUs (AMD EPYC).", "Together these used 57 vCPU-minutes."]}}